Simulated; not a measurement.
{"formula": "EuCrAmSnO6", "space_group": "F-43m", "property": "Mössbauer parameters", "of": {"nucleus": "119Sn"}, "method": {"name": "r²SCAN", "program": "dft", "known_error": "In our tests its isomer shifts missed 27 measured ones by 0.12 mm/s on average, and its splittings were typically a quarter off, and too large for tin(II)."}, "notes": ["The parameters are for atoms at rest. Velocities are for the γ ray of 23.87 keV. They are calculated without the U, on the structure and in the magnetic order that r²SCAN+U gave. The splitting has the sign of eQVzz, for the excited level's tabulated quadrupole moment Q of −132 mb (Stone, IAEA, INDC(NDS)-0833, 2021).", "The hyperfine field rests on the calculated magnetic order, leaves out its orbital and dipolar parts, and isn't given as a value. At Sb in Pd₂MnSb it was 15% too large (Phys. Rev. C 13, OSTI 7362589).", "The isomer shift is against CaSnO₃ or SnO₂, from the density at the nucleus by a straight line that is fitted to the measured shifts of 27 sites. How well it ranks similar crystals hasn't been tested.", "Spin–orbit coupling is left out, which can move the gradients at and beside Eu, Am and Sn. In our tests it moved some heavy elements' by next to nothing, and Bi's in Bi₂Se₃ by over half.", "The gradients are those of the magnetic state, whose order, uneven filling of the orbitals or slight distortion can give a site a gradient or an asymmetry that the structure's symmetry forbids.", "The remaining notes are on the crystal's structure and ground state.", "One compound that might be among its lowest competing phases, EuCr₄Am₃O₁₂ (structure by analogy, space group Pm, with 20 atoms in its primitive cell), went uncalculated, so the energy above the hull may be too low.", "Nearly all the compounds of Am from which the hull is built are copies of like elements' compounds, so a missing competing phase is likelier than usual.", "r²SCAN puts Eu's filled 4f levels too high, which narrows the gap of a compound of divalent Eu or closes it, and its volume can be 5% too small.", "A partly filled 5f shell has several states in r²SCAN, and a calculation can end in one that is up to 0.1 eV per atom above the lowest, with another gap and another ranking of the magnetic orders. In our tests against measurement, r²SCAN bound trivalent americium too weakly, by about 0.8 eV for each Am atom, and tetravalent by 0.4. So it can make americium divalent where it really isn't.", "The ground state's moments on americium are the spins alone, without the orbital moments that spin–orbit coupling brings. In trivalent americium, the usual kind, the orbital moment cancels the spin, so americium may really have no moment.", "r²SCAN puts the filled 5f levels of americium too high and the empty ones too low, which can close a gap, and then makes its magnetic order unreliable.", "r²SCAN+U can choose the wrong magnetic order, or give one to a crystal that really has none."], "caution": "The crystal's structure or ground state is in some doubt; see the notes after the results.", "structure": {"cell": {"a": 7.912}, "sites": [["Eu", "4a", 0, 0, 0], ["Cr", "4c", 0.25, 0.25, 0.25], ["Am", "4b", 0.5, 0.5, 0.5], ["Sn", "4d", 0.75, 0.75, 0.75], ["O", "24g", 0.0037, 0.25, 0.25]], "relaxed_in": "r²SCAN+U (U = 1 eV on Cr)", "starting_structure": "a guess, made by putting other elements into another crystal's structure, with its cell estimated from like compounds, by learned potentials and a fit to DFT's volumes"}, "values": {"sites": {"Sn": {"isomer_shift_mm_per_s": -0.07, "quadrupole_splitting_mm_per_s": 0.08, "Vzz_1e21_V_per_m2": -0.96, "asymmetry": 0, "Vzz_axis": "along ⟨100⟩ (towards a neighbouring O)", "contact_hyperfine_field_T": null}}}, "ground_state": {"method": "r²SCAN+U", "program": "dft", "energy_above_hull_meV_per_atom": 127, "magnetic_order": "ferrimagnetic"}, "notes_on_the_results": {"notes": ["At Sn the calculation gives a contact hyperfine field of +6.9 T, counted as positive along the crystal's net spin moment.", "By Löwdin's projections, Sn's valence shell holds 0.70 s and 1.55 p electrons, of which the p orbital along the axis of Vzz holds 0.52 electrons, and the two across it 0.52 each on average. These counts move charge from anions to cations, so they compare only between sites with like neighbours, and to about 0.03 electron. In our tests an imbalance of under 0.2 electron followed the gradient poorly. In a few test crystals an s electron was worth about +3.6 mm/s of shift, and a p electron −0.4.", "The structure's symmetry would allow no gradient at Sn, but the magnetic order, or a distortion too slight to be shown, breaks that symmetry.", "The remaining notes are on the crystal's structure and ground state.", "A distortion to a lower symmetry strains the crystal by up to 0.3%, which is averaged out in the structure that is given.", "The electrons with a U may settle in several states, and this is the lowest that a search found in this cell.", "The crystal comes out as a metal with its U, which suits insulators: a U favours moments, and an order of charges or orbitals that would open a gap can be missed."]}, "run_times": {"this_property": ["r²SCAN single point, 3 runs (10 atoms, spin-polarised): from 60 s (75 k-points) to 5.5 min (9×9×9 k-mesh) on 4 vCPUs (Intel Xeon), summing to 12 min.", "r²SCAN single point with electric field gradients, 2 runs (10 atoms, spin-polarised): 87 s (1,536 k-points) and 2.5 min (15×15×15 k-mesh) on 16 vCPUs (Intel Xeon).", "Together these used 1.8 vCPU-hours."]}}